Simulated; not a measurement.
{"material": "Al0.67Sc0.33N with Gd on 4.17% of the cation sites, stress-free", "series": ["Wurtzites with 2 Gd on cation sites, in a cell of 48 formula units, stress-free: the host changes", "Al0.67Sc0.33N with 2 X on cation sites, in a cell of 48 formula units, stress-free: the element X changes", "Al0.67Sc0.33N with n Gd on cation sites, in a cell of 48 formula units, stress-free: the number n changes"], "method": "Plane-wave PAW DFT in our DFT code, with static nuclei, in a neutral periodic cell of 48 formula units, Al30Sc16Gd2N48. Structures were searched with the learned potential PET-MAD, which also proposed the steps, and relaxed on r²SCAN+rVV10's forces at the k-point (¼, ¼, ¼). Values in r²SCAN, PBEsol and LDA are each relaxed again in that functional, on its own lattice, and HSE06's are single points on the r²SCAN+rVV10 structures. Energies, gaps and charges are taken on four k-points that include Γ, after a search for lower electronic states, which also tries spin in the main method, and in the others if the gap is narrow. A gap is between the last filled and the first empty level there, a defect's included. The smooth cutoff is centred at 570 eV, or 510 eV in HSE06. The cell's size and c/a are free, and it keeps its hexagonal or cubic shape. The cations are in one fixed quasi-random arrangement. The 4f shell of Gd is held in the core. VASP 6.6.1 repeated the r²SCAN+rVV10 points at (¼, ¼, ¼) and 600 eV. Coordinations are Hoppe's effective ones, with their weighted bond lengths. The layered structure is the wurtzite's own cell, relaxed with each column's mean buckling held at zero, so it needn't be a minimum. Rock salt and zinc blende have a quasi-random arrangement of their own. Two cells' levels are lined up by the mean electrostatic potential at their N atoms. There is no vibrational, surface or interface energy.", "known_errors": ["The checks against measurements give mean differences, for r²SCAN+rVV10 unless another method is named. Our marks were set beforehand. A value's is in brackets, and changes between compositions or stresses have to be within 50% of their size, with 80% going the right way.", "The lattice constant a, against AlScN and GaScN films: 0.8% off on 13 values (mark 1%); the changes are 31% off; 9 of 9 go the right way. This met our marks.", "The ratio c/a, against AlScN, AlBN, GaScN and ZnMgO films: 0.9% off on 20 values (mark 1.5%); the changes are 33% off; 12 of 12 go the right way. This met our marks.", "The HSE06 gap, against AlScN, AlBN, AlYN and ZnMgO films: 12% off on 13 values (mark 10%); the changes are 39% off; 7 of 8 go the right way. This missed our marks.", "The dopant's share past which rock salt is lower than wurtzite, against where it first appears in films: 33% off on 4 values (mark 25%). This missed our marks. It's 49% against 35 to 40% in AlScN, 37% against 58% in ZnMgO, and 19% against 30% in AlCrN.", "Other dopants weren't checked, nor the effects of vacancies or strain.", "VASP's r²SCAN+rVV10 differs by 1% on 7 energies (of 339 meV per formula unit on average).", "In undoped crystals, on 33 energies (of 350 meV per formula unit on average), the differences from the RPA are 3% for r²SCAN+rVV10, 5% for r²SCAN, 9% for PBEsol, 6% for LDA and 4% for HSE06.", "A doped cell's stress-free phases are searched twice, the second time harder. So a lower form may remain.", "Another quasi-random arrangement of the dopants changed 36 energies between phases by 5% on average, and 27 meV per formula unit at most."], "energy_over_the_wurtzite_phase_meV_per_formula_unit": {"layered hexagonal (held flat)": {"r²SCAN+rVV10": 96.7, "r²SCAN": 106.7, "PBEsol": 61.1, "LDA": 53.8, "HSE06": 94.9, "r²SCAN+rVV10 in VASP": 93.9, "methods_agree_on_the_sign": "yes"}, "rock salt": {"r²SCAN+rVV10": 155.1, "r²SCAN": 200.4, "PBEsol": 77.1, "LDA": 57.7, "HSE06": 165.0, "r²SCAN+rVV10 in VASP": 148.0, "methods_agree_on_the_sign": "yes"}, "zinc blende": {"r²SCAN+rVV10": 122.2, "r²SCAN": 120.2, "PBEsol": 117.2, "LDA": 122.5, "HSE06": 125.4, "r²SCAN+rVV10 in VASP": 121.6, "methods_agree_on_the_sign": "yes"}}, "lowest_of_these": {"r²SCAN+rVV10": "wurtzite", "r²SCAN": "wurtzite", "PBEsol": "wurtzite", "LDA": "wurtzite", "HSE06": "wurtzite", "r²SCAN+rVV10 in VASP": "wurtzite"}, "changes": {"from": "AlN with Sc on 33.3% of the cation sites, stress-free", "the layered hexagonal (held flat) phase's energy over the wurtzite phase's, in meV per formula unit": {"r²SCAN+rVV10": 21.1, "r²SCAN": 20.4, "PBEsol": 20.4, "LDA": 22.8, "HSE06": 20.8, "methods_agree_on_the_sign": "yes"}, "the rock salt phase's energy over the wurtzite phase's, in meV per formula unit": {"r²SCAN+rVV10": 53.2, "r²SCAN": 53.0, "PBEsol": 50.7, "LDA": 54.4, "HSE06": 56.0, "methods_agree_on_the_sign": "yes"}, "the zinc blende phase's energy over the wurtzite phase's, in meV per formula unit": {"r²SCAN+rVV10": 18.6, "r²SCAN": 18.1, "PBEsol": 18.3, "LDA": 19.3, "HSE06": 18.5, "methods_agree_on_the_sign": "yes"}, "the wurtzite phase's gap, in eV": {"r²SCAN+rVV10": -0.12, "r²SCAN": -0.15, "PBEsol": -0.04, "LDA": -0.02, "HSE06": -0.15, "methods_agree_on_the_sign": "too close to tell"}, "the wurtzite phase's last filled and first empty levels, in eV": {"HSE06": [0.11, -0.04]}}, "phases": {"wurtzite": {"search": "PET-MAD relaxed 51 starts, of which 51 kept this phase, and r²SCAN+rVV10 refined 2.", "r²SCAN+rVV10": {"a_A": 3.296, "c_A": 5.011, "c_over_a": 1.52, "mean_u": 0.3975, "least_and_most_buckling_of_a_column_A": [0.23, 0.63], "volume_per_cation_site_A3": 23.57, "by_element": {"Al": {"coordination": 4.0, "bond_A": 1.911, "bader_charge_e": 2.49}, "Sc": {"coordination": 4.0, "bond_A": 2.08, "bader_charge_e": 1.88}, "Gd": {"coordination": 4.1, "bond_A": 2.244, "bader_charge_e": 1.86}, "N": {"coordination": 3.7, "bond_A": 1.957, "bader_charge_e": -2.26}}}, "r²SCAN": {"a_A": 3.298, "c_A": 5.032}, "PBEsol": {"a_A": 3.303, "c_A": 4.984}, "LDA": {"a_A": 3.28, "c_A": 4.926}, "gap_eV": {"r²SCAN+rVV10": 3.58, "r²SCAN": 3.6, "PBEsol": 3.15, "LDA": 3.12, "HSE06": 4.43}}, "layered hexagonal (held flat)": {"r²SCAN+rVV10": {"a_A": 3.457, "c_A": 4.346, "c_over_a": 1.257, "mean_u": 0.5, "least_and_most_buckling_of_a_column_A": [0.0, 0.0], "volume_per_cation_site_A3": 22.49, "by_element": {"Al": {"coordination": 4.4, "bond_A": 1.979, "bader_charge_e": 2.5}, "Sc": {"coordination": 4.8, "bond_A": 2.118, "bader_charge_e": 1.88}, "Gd": {"coordination": 4.9, "bond_A": 2.244, "bader_charge_e": 1.84}, "N": {"coordination": 4.4, "bond_A": 2.026, "bader_charge_e": -2.27}}}, "r²SCAN": {"a_A": 3.462, "c_A": 4.354}, "PBEsol": {"a_A": 3.462, "c_A": 4.33}, "LDA": {"a_A": 3.435, "c_A": 4.29}, "gap_eV": {"r²SCAN+rVV10": 1.65, "r²SCAN": 1.67, "PBEsol": 1.25, "LDA": 1.18, "HSE06": 2.45}, "last_filled_and_first_empty_levels'_shifts_from_the_wurtzite_phase_eV": {"HSE06": [1.27, -0.71]}}, "rock salt": {"search": "PET-MAD relaxed 51 starts, of which 51 kept this phase, and r²SCAN+rVV10 refined 2.", "r²SCAN+rVV10": {"a_A": 4.264, "volume_per_cation_site_A3": 19.39, "by_element": {"Al": {"coordination": 5.8, "bond_A": 2.083, "bader_charge_e": 2.52}, "Sc": {"coordination": 5.9, "bond_A": 2.174, "bader_charge_e": 1.89}, "Gd": {"coordination": 5.9, "bond_A": 2.263, "bader_charge_e": 1.86}, "N": {"coordination": 5.7, "bond_A": 2.115, "bader_charge_e": -2.28}}}, "r²SCAN": {"a_A": 4.271}, "PBEsol": {"a_A": 4.261}, "LDA": {"a_A": 4.225}, "gap_eV": {"r²SCAN+rVV10": 1.4, "r²SCAN": 1.43, "PBEsol": 0.93, "LDA": 0.85, "HSE06": 2.19}, "last_filled_and_first_empty_levels'_shifts_from_the_wurtzite_phase_eV": {"HSE06": [1.2, -1.03]}}, "zinc blende": {"search": "PET-MAD relaxed 51 starts, of which 51 kept this phase, and r²SCAN+rVV10 refined 2.", "r²SCAN+rVV10": {"a_A": 4.57, "volume_per_cation_site_A3": 23.86, "by_element": {"Al": {"coordination": 4.0, "bond_A": 1.916, "bader_charge_e": 2.48}, "Sc": {"coordination": 4.0, "bond_A": 2.077, "bader_charge_e": 1.86}, "Gd": {"coordination": 4.0, "bond_A": 2.224, "bader_charge_e": 1.84}, "N": {"coordination": 3.8, "bond_A": 1.961, "bader_charge_e": -2.25}}}, "r²SCAN": {"a_A": 4.577}, "PBEsol": {"a_A": 4.57}, "LDA": {"a_A": 4.532}, "gap_eV": {"r²SCAN+rVV10": 3.0, "r²SCAN": 3.03, "PBEsol": 2.56, "LDA": 2.55, "HSE06": 3.78}, "last_filled_and_first_empty_levels'_shifts_from_the_wurtzite_phase_eV": {"HSE06": [0.01, -0.64]}}}, "r²SCAN+rVV10_structure_of_the_wurtzite_phase": {"cell_A": [[9.888, 0.0, 0.0], [0.0, 11.418, 0.0], [0.0, 0.0, 10.022]], "fractional_positions": {"Al": "0.9989 0.0109 0.0027; 0.1675 0.2427 0.9997; 0.9996 0.1584 0.2516; 0.9955 0.0043 0.5023; 0.1529 0.2531 0.5041; 0.9972 0.1603 0.7524; 0.1673 0.4121 0.7567; 0.1625 0.9288 0.2535; 0.9970 0.4976 0.5159; 0.9993 0.6704 0.7533; 0.1636 0.9256 0.7537; 0.3347 0.1704 0.2628; 0.5046 0.4097 0.2582; 0.5115 0.2493 0.5001; 0.3399 0.4949 0.0098; 0.5009 0.7482 0.9986; 0.5084 0.9219 0.2582; 0.5128 0.7531 0.5057; 0.5020 0.9136 0.7467; 0.8324 0.2424 0.0072; 0.6659 0.1608 0.2583; 0.6721 0.9970 0.5044; 0.8334 0.2380 0.4998; 0.6728 0.1541 0.7465; 0.6577 0.4995 0.0077; 0.8311 0.9267 0.2567; 0.6687 0.5060 0.5007; 0.8292 0.7522 0.5168; 0.6641 0.6729 0.7540; 0.8394 0.9238 0.7469", "Sc": "0.1643 0.4028 0.2413; 0.9990 0.4916 0.9857; 0.1692 0.7604 0.9829; 0.1635 0.7572 0.5117; 0.3347 0.0019 0.0064; 0.5038 0.2525 0.9994; 0.3363 0.9999 0.4824; 0.3312 0.1663 0.7323; 0.4977 0.4173 0.7428; 0.3399 0.6749 0.2400; 0.3316 0.4952 0.4858; 0.3402 0.6638 0.7480; 0.6692 0.9991 0.9953; 0.8262 0.4057 0.2462; 0.8280 0.7598 0.9804; 0.6634 0.6744 0.2442", "Gd": "0.9959 0.6742 0.2489; 0.8234 0.4044 0.7411", "N": "0.9968 0.0010 0.1945; 0.1671 0.2260 0.1908; 0.9981 0.1647 0.4412; 0.1453 0.4117 0.4484; 0.0039 0.0010 0.6910; 0.1449 0.2550 0.6935; 0.9988 0.1730 0.9445; 0.1847 0.4052 0.9519; 0.9959 0.4891 0.1883; 0.1774 0.7754 0.1922; 0.9867 0.6613 0.4778; 0.1492 0.9257 0.4405; 0.0155 0.5078 0.7125; 0.1596 0.7603 0.7230; 0.9983 0.6665 0.9464; 0.1559 0.9380 0.9408; 0.3390 0.0060 0.2271; 0.5020 0.2459 0.2114; 0.3309 0.1867 0.4577; 0.5184 0.4104 0.4489; 0.3340 0.9864 0.6940; 0.5204 0.2412 0.6904; 0.3281 0.1708 0.9400; 0.4994 0.4258 0.9498; 0.3449 0.4901 0.2062; 0.5016 0.7715 0.1854; 0.3465 0.6776 0.4567; 0.5200 0.9107 0.4458; 0.3183 0.4905 0.6910; 0.5138 0.7571 0.6932; 0.3440 0.6564 0.9616; 0.4982 0.9036 0.9350; 0.6662 0.0039 0.2053; 0.8320 0.2280 0.1967; 0.6683 0.1602 0.4468; 0.8319 0.4116 0.4713; 0.6673 0.9936 0.6967; 0.8346 0.2154 0.6839; 0.6779 0.1695 0.9351; 0.8132 0.4054 0.9710; 0.6525 0.4966 0.1967; 0.8203 0.7768 0.1852; 0.6731 0.6700 0.4529; 0.8357 0.9167 0.4517; 0.6536 0.5226 0.6862; 0.8323 0.7553 0.7115; 0.6542 0.6587 0.9461; 0.8489 0.9341 0.9324"}}, "run_times": ["one phase's search with PET-MAD, and its r²SCAN+rVV10 relaxations in our DFT code, 6 runs (96 atoms): 146 to 229 s each on 8 vCPUs (AMD EPYC).", "one route's r²SCAN+rVV10 relaxations and elastic bands in our DFT code, with starts and steps from PET-MAD (96 atoms): 967 s on 8 vCPUs (AMD EPYC).", "r²SCAN+rVV10 single points in our DFT code, with a search for lower electronic states and Bader charges (96 atoms): 291 s on 16 vCPUs (AMD EPYC).", "the phases, bands and saddle relaxed again in r²SCAN, in our DFT code, with steps from PET-MAD (96 atoms): 601 s on 8 vCPUs (AMD EPYC).", "r²SCAN single points in our DFT code, with a search for lower electronic states (96 atoms): 129 s on 16 vCPUs (AMD EPYC).", "the phases, bands and saddle relaxed again in PBEsol, in our DFT code, with steps from PET-MAD (96 atoms): 479 s on 8 vCPUs (AMD EPYC).", "PBEsol single points in our DFT code, with a search for lower electronic states (96 atoms): 92 s on 16 vCPUs (AMD EPYC).", "the phases, bands and saddle relaxed again in LDA, in our DFT code, with steps from PET-MAD (96 atoms): 287 s on 8 vCPUs (AMD EPYC).", "LDA single points in our DFT code, with a search for lower electronic states (96 atoms): 87 s on 16 vCPUs (AMD EPYC).", "HSE06 single points in our DFT code, with a search for lower electronic states (96 atoms): 58 s on one H200."]}